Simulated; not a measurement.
{"formula": "Ba2YWO6", "space_group": "C2/m", "property": "relaxed structure and formation energy", "method": {"name": "r²SCAN+U (U = 3 eV on W)", "program": "dft", "known_error": "On oxides and halides with a U in our tests, it missed measured formation enthalpies by 0.03 eV per atom and volumes by 1% on average. Its competing phases and elements may have used any of our builds. Put on one zero, their energies agreed within 0.13 meV per atom in nine of ten, but about one magnetic run in fifty ended in another state."}, "notes": ["The values with spin–orbit coupling rest on a further run, with no atom moved and the spins started along c. All the others leave it out.", "The hull is built from a list of measured and predicted phases of these elements, in the same method. Most of those were relaxed by a learned potential and then loosely by DFT, which in a few left the potential's cell as it was.", "The energies of the metals with a U, and of O₂, F₂ and Cl₂, each have a shift that is fitted to measured formation enthalpies.", "A label such as O1 counts that element's sites, in the structure's order.", "The formation energy is relative to bcc Ba, hcp Y (ferromagnetic in r²SCAN, unlike the real metal; the moments lower that metal by about 40 meV per Y atom), W's fitted energy and O₂'s fitted energy.", "Its gap is called direct or indirect in the zone of the magnetic cell, which is twice as large as the crystal's primitive cell and folds its bands.", "The formation energy isn't corrected for spin–orbit coupling.", "The gap in r²SCAN+U may be too narrow, but a U on Mo or W can also open a gap in a crystal that is really a metal.", "The magnetic orders were compared without spin–orbit coupling, which is strong on W, and can change which is lowest.", "r²SCAN+U can choose the wrong magnetic order, or give one to a crystal that really has none.", "A U can give moments to a compound with one d electron that really has none, as it does the metal SrVO₃, and VO₂, whose ions really pair."], "caution": "Some of these results are doubtful; see the notes after them.", "structure": {"cell": {"a": 8.467, "b": 8.5, "c": 5.923, "beta": 135.49}, "sites": [["Ba", "4g", 0, 0.2512, 0], ["Y", "2c", 0, 0, 0.5], ["W", "2d", 0, 0.5, 0.5], ["O", "4h", 0, 0.2623, 0.5], ["O", "4i", 0.2496, 0, 0.04], ["O", "4i", 0.2832, 0, 0.5416]], "relaxed_in": "r²SCAN+U (U = 3 eV on W)", "before_relaxation": {"source": "a calculated one from the Alexandria database", "space_group": "C2/m", "cell": {"a": 10.379, "b": 6.071, "c": 6.085, "beta": 125.72}, "sites": [["Ba", "4i", 0.2495, 0, 0.7465], ["Y", "2a", 0, 0, 0], ["W", "2d", 0, 0.5, 0.5], ["O", "4i", 0.2685, 0, 0.2317], ["O", "8j", 0.0191, 0.2611, 0.2812]]}}, "values": {"formation_energy_eV_per_atom": -3.159, "energy_above_hull_meV_per_atom": 0, "band_gap_eV": 1.01, "gap_is_direct": false, "least_direct_gap_eV": 1.03, "density_g_per_cm3": 7.15, "volume_Å3_per_atom": 14.94, "magnetic_order": "antiferromagnetic", "kind_of_order_is_decided_in_this_method": true, "net_moment_μB_per_formula_unit": 0.0, "band_gap_with_spin_orbit_eV": 1.0, "dimensions_of_bonding": 3, "is_polar": false, "nearest_neighbours_Å": {"W–O": 1.92, "Y–O": 2.23, "Ba–O": 2.85}, "neighbours": {"Ba": "12 O at 2.85 to 3.12 Å [BaO₁₂ cuboctahedron]", "Y": "6 O (4 at 2.23 and 2 at 2.25 Å) [YO₆ octahedron]", "W": "6 O (2 at 1.92 and 4 at 2.02 Å) [WO₆ octahedron]", "O1": "1 W at 2.02 Å, 1 Y at 2.23 Å and 4 Ba (2 at 2.96 and 2 at 2.97 Å)", "O2": "1 W at 1.92 Å, 1 Y at 2.25 Å and 4 Ba (2 at 2.89 and 2 at 3.12 Å)", "O3": "1 W at 2.02 Å, 1 Y at 2.23 Å and 4 Ba (2 at 2.85 and 2 at 3.10 Å)"}, "shortest_distances_of_other_pairs_Å": {"Ba–W": 3.64, "Ba–Y": 3.64}, "lowest_mixture_of_other_formulas": [{"formula": "Ba3Y2WO9", "space_group": "P-3m1", "share_of_atoms": 0.5, "formation_energy_eV_per_atom": -3.293, "structure_is_by_analogy": true}, {"formula": "Ba6Y2W3O18", "space_group": "R-3m", "share_of_atoms": 0.483, "formation_energy_eV_per_atom": -3.128, "structure_is_by_analogy": true}, {"formula": "W", "share_of_atoms": 0.017}], "energy_above_that_mixture_meV_per_atom": -1}, "notes_on_the_results": {"notes": ["DFT reaches this structure both by itself and after a learned potential has taken the relaxation's first steps. No distortion of lower symmetry was looked for, except any that an order of spins or orbitals brings, so the crystal may be unstable against one.", "Through its 12 O, Ba shares faces with 6 Ba, 4 Y and 4 W, and corners with 12 Ba. Through its 6 O, Y shares faces with 8 Ba, and corners with 6 W. Through its 6 O, W shares faces with 8 Ba, and corners with 6 Y.", "Another structure of this formula, one from the Materials Project in space group I4/mmm, lies 1 meV per atom above the crystal, which counts as a tie, and has nearly the same volume.", "The lowest calculated mixture of competing phases rests on the fitted energy of W, with which that metal's compounds are usually off by 0.1 eV for each of its atoms, and seldom by over 0.3. Alloys and other metal-rich compounds of W are left out in r²SCAN+U, and one of them might lower the mixture.", "Occupations of the d shells' natural orbitals, out of 1 for each spin, with U = 3 eV on W: W, majority 0.96, 0.39, 0.36, 0.29 × 2 and minority 0.37, 0.35, 0.27 × 2, 0.23.", "The electrons with a U may settle in several states, and this is the lowest that a search found in this cell."]}, "run_times": {"relaxation_and_ground_state": ["The learned potential PET-MAD, first guess at the structure, which DFT may not use (10 atoms): 15 s on 4 vCPUs (Intel Xeon).", "r²SCAN+U single point, 11 runs: from 9 s (10 atoms, 5×5×5 k-mesh, light settings) to 24 s (20 atoms, 24 k-points, spin-polarised, light settings) on 4 vCPUs (AMD EPYC), summing to 2.8 min.", "r²SCAN+U single point, 9 runs (spin-polarised): from 9 s (10 atoms, 300 k-points) to 15 s (10 atoms, 294 k-points) on 16 vCPUs (AMD EPYC), summing to 1.8 min.", "r²SCAN+U search for the lowest filling of the orbitals, 4 runs (spin-polarised, light settings): from 14 s (20 atoms, 8 k-points) to 1.8 min (10 atoms, 3×3×3 k-mesh) on 4 vCPUs (AMD EPYC), summing to 4.2 min.", "r²SCAN+U relaxation, 6 runs (spin-polarised): from 14 s (10 atoms, 4×4×4 k-mesh, 6 steps) to 76 s (20 atoms, 64 k-points, 8 steps) on 16 vCPUs (AMD EPYC), summing to 3.8 min.", "r²SCAN+U single point with band energies, 3 runs (20 atoms, spin-polarised): from 10 s (24 k-points, bands at 12 k-points) to 52 s (150 k-points, bands at 131 k-points) on 16 vCPUs (AMD EPYC), summing to 85 s.", "r²SCAN+U+SOC single point with band energies (20 atoms, 24 k-points, bands at 12 k-points): 82 s on 16 vCPUs (AMD EPYC).", "Together these used 2.7 vCPU-hours."]}}